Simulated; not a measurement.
{"formula": "Ti11Se4", "space_group": "C2/m", "property": "magnetic ground state among collinear orders", "method": {"name": "r²SCAN", "program": "dft", "known_error": "On metals with no moment on V to Ni or in an f shell in our tests, it told rightly whether a magnet has a net moment or is an antiferromagnet in 4 of 7, gave moments to 7 of 18 that have no magnetic order, and made weak magnets' moments several times too large. Its competing phases and elements may have used one too. Put on one zero, their energies agreed within 0.13 meV per atom in nine of ten, but about one magnetic run in fifty ended in another state."}, "notes": ["The moments are spins alone, and a site's is that within a sphere whose radius is about 0.4 of its atom's shortest bond.", "A label such as Ti1 counts that element's sites, in the structure's order.", "r²SCAN can give a metal moments that are too large, or that the real one lacks, and can choose the wrong order."], "caution": "Some of these results are doubtful; see the notes after them.", "values": {"magnetic_order": "antiferromagnetic", "kind_of_order_is_decided_in_this_method": true, "net_moment_μB_per_formula_unit": 0.0, "site_moments_μB": {"Ti1": [0.98, -0.98], "Ti2": [0.48, -0.48], "Ti3": [0.47, -0.47], "Ti4": [0.72, -0.72], "Ti5": [0.27, -0.27], "Ti6": [0.69, -0.69], "Ti7": [0.12, -0.12], "Ti8": [0.61, -0.61], "Ti9": [0.1, -0.1], "Ti10": [0.05, -0.05], "Ti11": [0.15, -0.15], "Ti12": [0.06, -0.06], "Ti13": [0.5, -0.5]}, "list_of_orders": [{"order": "the ground state's order (spins opposed in all of the Ti13–Ti8 pairs at 2.88 Å, all of the Ti2–Ti3 pairs at 4.80 Å, none of the Ti2–Ti6 pairs at 4.92 Å and half of the Ti13–Ti2 pairs at 5.02 Å)", "energy_meV_per_magnetic_atom": -10.0}, {"order": "spins opposed in none of the Ti17–Ti4 pairs at 2.72 Å, all of the Ti1–Ti17 pairs at 2.87 Å, all of the Ti17–Ti2 pairs at 3.00 Å, none of the Ti16–Ti16 pairs at 3.26 Å and all of the Ti2–Ti6 pairs at 4.92 Å (0.2 to 0.6 μB on only 57% of the Ti)", "energy_meV_per_magnetic_atom": 0}, {"order": "spins opposed in none of the Ti17–Ti4 pairs at 2.72 Å, all of the Ti1–Ti17 pairs at 2.87 Å, all of the Ti17–Ti2 pairs at 3.00 Å, all of the Ti16–Ti16 pairs at 3.26 Å and all of the Ti2–Ti6 pairs at 4.92 Å (0.2 to 0.6 μB on only 57% of the Ti)", "energy_meV_per_magnetic_atom": 0.2}, {"order": "spins opposed in all of the Ti17–Ti4 pairs at 2.72 Å, all of the Ti1–Ti17 pairs at 2.87 Å, all of the Ti14–Ti17 pairs at 3.23 Å and none of the Ti16–Ti16 pairs at 3.26 Å (0.2 μB on only 9% of the Ti)", "energy_meV_per_magnetic_atom": 15.5}]}, "structure": {"cell": {"a": 25.611, "b": 3.431, "c": 19.249, "beta": 117.97}, "sites": [["Ti", "2a", 0, 0, 0], ["Ti", "4i", 0.0033, 0, 0.2472], ["Ti", "4i", 0.0242, 0, 0.4335], ["Ti", "4i", 0.0839, 0, 0.935], ["Ti", "4i", 0.117, 0, 0.1963], ["Ti", "4i", 0.1173, 0, 0.7102], ["Ti", "4i", 0.1449, 0, 0.3958], ["Ti", "4i", 0.1606, 0, 0.5822], ["Ti", "4i", 0.1996, 0, 0.0991], ["Ti", "4i", 0.2117, 0, 0.93], ["Ti", "4i", 0.271, 0, 0.4652], ["Ti", "4i", 0.2779, 0, 0.2934], ["Ti", "4i", 0.2896, 0, 0.6554], ["Ti", "4i", 0.4026, 0, 0.1668], ["Ti", "4i", 0.4029, 0, 0.9374], ["Ti", "4i", 0.4319, 0, 0.4284], ["Ti", "4i", 0.4883, 0, 0.8745], ["Se", "4i", 0.304, 0, 0.8002], ["Se", "4i", 0.3097, 0, 0.1849], ["Se", "4i", 0.3309, 0, 0.0101], ["Se", "4i", 0.3904, 0, 0.5321], ["Se", "4i", 0.4098, 0, 0.7203], ["Se", "4i", 0.4694, 0, 0.321]], "relaxed_in": "r²SCAN", "starting_structure": "a calculated one from the Materials Project"}, "ground_state": {"method": "r²SCAN", "program": "dft", "energy_above_hull_meV_per_atom": 1}, "notes_on_the_results": {"notes": ["By their coarse meshes of k-points, the list's energies can be several meV off.", "Spins are opposed in all of the Ti13–Ti8 pairs at 2.92 Å and in all of the Ti1–Ti4 pairs at 2.95 Å.", "This is the lowest state found from 55 collinear starts. The list's distances and energies, per magnetic atom, are from rougher runs with fewer k-points, on the structure relaxed from parallel spins. With the two compared states relaxed and with the full k-points, this state lies 14.8 meV per magnetic atom below the state that parallel spins led to. Some spins of a parallel start turned over by themselves, so there is no relaxed parallel state to compare with. The list leaves out further states, from +1.1 up. The atoms that count as magnetic here are 3/11 of the Ti."]}}